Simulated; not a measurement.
{"material": "amorphous Hf₀.₆Ta₀.₄O₂.₂ on Ga₂AsP", "family": "amorphous insulators on silicon, germanium and other cubic channels", "design": {"channel": "Ga2AsP", "host": "Hf", "guest": "Ta", "share": 0.4, "nitrogen": 0}, "what": "one periodic stack of amorphous Hf₀.₆Ta₀.₄O₂.₂ and Ga₂AsP(001), with two interfaces", "formula": "Ga48Hf21Ta14As20O89P20", "method": "A stack is periodic, with two abrupt interfaces on Ga₂AsP(001), and has no native oxide, interlayer, hydrogen or fixed charge. Both of the channel's faces end in Ga. The insulator has just enough extra anions to take the electrons of the faces' cut bonds. The channel is an unstrained, ordered cell of eight atoms, and not a random alloy. The insulator was melted and quenched between the faces by the learned potential PET-MAD, with every mass set to 25 u, under restraints that keep the channel whole, its back bonds free of anions, the anions apart and the film unpolarised. Then r²SCAN relaxed it for up to about eight steps at one k-point, with the channel's inner planes held, and lined up the two sides by the potentials at their atoms. The insulator's edges are medians over 6 cells of the glass alone, which PET-MAD quenched and r²SCAN relaxed. They are from PBE0 with 1/ε∞ of exact exchange, in one snapshot of PET-MAD's zero-point and 300 K vibrations. The channel's edges are HSE06's at r²SCAN's lattice, with the valence edge raised as spin–orbit coupling raises r²SCAN's. The code is our DFT code, but for the channel's lattice and spin–orbit shift and the glass's ε∞, which are VASP's.", "check_against_measurements": {"summary": "This method failed its check, against internal photoemission from one group on 12 channels and photoemission from seven groups on silicon. Between channels, a change in the insulator's conduction edge over the channel's valence edge was 0.68 eV off (root mean square), where 0.5 was allowed and predicting no change gives 0.70. A change of insulator was 0.69 eV off for electrons, against 0.64, and 0.87 for holes, against 0.92. Without silica, both were about twice as far off as predicting no change. Against internal photoemission, the conduction edges of insulators other than silica lay 0.5 eV too low on silicon, on average, and 0.5 eV too high on germanium. Barriers for holes were 0.7 eV too high on average, and Al₂O₃'s and HfO₂'s on silicon 0.9 to 2.3 eV too high. Nine of the alloy channels weren't compared, SiGe among them. The channel's gap, which the barrier for electrons subtracts, is unchecked, as are the density, the permittivity and the bonds.", "properties": {}}, "caveats": ["The potential feels no long-range field, and it sets where the ions near the interface end up, and so the interface's dipole. Melting eight pairs again in r²SCAN moved their mean barriers by up to 0.7 eV, and the standard errors leave that out.", "A stack has a gap if r²SCAN gives it over 0.3 eV at its one k-point. The others are averaged in, and the mean is unsound if they are the majority.", "By our own rule, a cell is partly crystallised if its cations' strongest Bragg peak is over half a perfect crystal's. Glassy ones have 0.15 to 0.4 of it, and some lie between.", "The hybrid's gaps of these glasses can miss those of real films by about 2 eV either way. Silica's is 9.9 eV against a measured 8.9 (Afanas'ev and Stesmans, 2000)."], "this_stack": {"electron_barrier_ev": 1.58, "hole_barrier_ev": 2.515, "r2scan_gap_at_one_k_point_ev": 2.126}, "mean_of_all_stacks": {"electron_barrier_ev": 1.275, "hole_barrier_ev": 2.821, "percent_with_a_gap": 90.0}, "partly_crystallised": false, "strongest_bragg_peak_of_the_cations": 0.279, "mean_atom_of_the_channel_faces": {"bonds_to_insulator_anions": 2.062, "bonds_to_insulator_cations": 0.0, "bonds_along_the_face": 0.0, "share_with_under_four_bonds": 0.0}, "largest_force_left_ev_angstrom": 0.438, "quench_ps": 13.8, "structure_from_learned_potential": {"lattice_angstrom": [[11.115, 0.0, 0.0], [0.0, 11.115, 0.0], [0.0, 0.0, 29.668]], "sites_fractional": [["Ga", 0.9876, 0.9536, 0.4737], ["Ga", 0.2324, 0.2697, 0.4742], ["Ga", 0.9732, 0.4651, 0.4649], ["Ga", 0.2832, 0.7567, 0.4625], ["Ga", 0.4998, 0.9759, 0.4644], ["Ga", 0.7717, 0.2544, 0.4742], ["Ga", 0.5526, 0.5206, 0.4693], ["Ga", 0.7524, 0.7532, 0.4686], ["P", 0.1202, 0.3717, 0.4189], ["As", 0.3746, 0.1338, 0.4302], ["P", 0.1299, 0.8636, 0.424], ["As", 0.3894, 0.6078, 0.4208], ["P", 0.6377, 0.3677, 0.4243], ["As", 0.8819, 0.1102, 0.4273], ["P", 0.6329, 0.8718, 0.4184], ["As", 0.8773, 0.624, 0.422], ["Ga", 0.0009, 0.2414, 0.3756], ["Ga", 0.2482, 0.0052, 0.3782], ["Ga", 0.0061, 0.7464, 0.3748], ["Ga", 0.2442, 0.4964, 0.3743], ["Ga", 0.5042, 0.2509, 0.3779], ["Ga", 0.7499, 0.0029, 0.375], ["Ga", 0.5056, 0.7476, 0.374], ["Ga", 0.7473, 0.4997, 0.375], ["P", 0.125, 0.125, 0.3278], ["As", 0.375, 0.375, 0.3278], ["P", 0.125, 0.625, 0.3278], ["As", 0.375, 0.875, 0.3278], ["P", 0.625, 0.125, 0.3278], ["As", 0.875, 0.375, 0.3278], ["P", 0.625, 0.625, 0.3278], ["As", 0.875, 0.875, 0.3278], ["Ga", 0.0044, 0.0, 0.281], ["Ga", 0.2456, 0.25, 0.281], ["Ga", 0.0044, 0.5, 0.281], ["Ga", 0.2456, 0.75, 0.281], ["Ga", 0.5044, 0.0, 0.281], ["Ga", 0.7456, 0.25, 0.281], ["Ga", 0.5044, 0.5, 0.281], ["Ga", 0.7456, 0.75, 0.281], ["P", 0.125, 0.375, 0.2342], ["As", 0.375, 0.125, 0.2342], ["P", 0.125, 0.875, 0.2342], ["As", 0.375, 0.625, 0.2342], ["P", 0.625, 0.375, 0.2342], ["As", 0.875, 0.125, 0.2342], ["P", 0.625, 0.875, 0.2342], ["As", 0.875, 0.625, 0.2342], ["Ga", 0.0044, 0.25, 0.1873], ["Ga", 0.2456, 0.0, 0.1873], ["Ga", 0.0044, 0.75, 0.1873], ["Ga", 0.2456, 0.5, 0.1873], ["Ga", 0.5044, 0.25, 0.1873], ["Ga", 0.7456, 0.0, 0.1873], ["Ga", 0.5044, 0.75, 0.1873], ["Ga", 0.7456, 0.5, 0.1873], ["P", 0.125, 0.125, 0.1405], ["As", 0.375, 0.375, 0.1405], ["P", 0.125, 0.625, 0.1405], ["As", 0.375, 0.875, 0.1405], ["P", 0.625, 0.125, 0.1405], ["As", 0.875, 0.375, 0.1405], ["P", 0.625, 0.625, 0.1405], ["As", 0.875, 0.875, 0.1405], ["Ga", 0.0017, 0.0035, 0.0912], ["Ga", 0.2441, 0.2464, 0.0907], ["Ga", 0.9988, 0.5005, 0.0932], ["Ga", 0.2408, 0.7535, 0.0948], ["Ga", 0.4981, 0.0105, 0.0936], ["Ga", 0.7392, 0.2577, 0.0922], ["Ga", 0.4985, 0.507, 0.0967], ["Ga", 0.7469, 0.7503, 0.0957], ["P", 0.1135, 0.373, 0.0441], ["As", 0.375, 0.1295, 0.0403], ["P", 0.1259, 0.8745, 0.0449], ["As", 0.3705, 0.6269, 0.0507], ["P", 0.6148, 0.3958, 0.048], ["As", 0.8696, 0.137, 0.0438], ["P", 0.6229, 0.8763, 0.054], ["As", 0.8656, 0.625, 0.0464], ["Ga", 0.9648, 0.2885, 0.9941], ["Ga", 0.2785, 0.9591, 0.9972], ["Ga", 0.0277, 0.716, 0.006], ["Ga", 0.2411, 0.5044, 0.0052], ["Ga", 0.4747, 0.3031, 0.0009], ["Ga", 0.7341, 0.9985, 0.0077], ["Ga", 0.4957, 0.7632, 0.0082], ["Ga", 0.7225, 0.5211, 0.9957], ["O", 0.9095, 0.0816, 0.5817], ["O", 0.5223, 0.6821, 0.6602], ["O", 0.5438, 0.5272, 0.7542], ["Hf", 0.8018, 0.3607, 0.9132], ["O", 0.6005, 0.0265, 0.8646], ["O", 0.2426, 0.7582, 0.8854], ["O", 0.745, 0.9406, 0.5946], ["Hf", 0.3647, 0.0577, 0.6134], ["O", 0.4224, 0.175, 0.9065], ["Ta", 0.6379, 0.0715, 0.5667], ["O", 0.856, 0.8529, 0.5021], ["O", 0.7076, 0.5125, 0.9281], ["Hf", 0.9658, 0.5049, 0.8035], ["Hf", 0.8406, 0.0661, 0.6482], ["O", 0.1861, 0.5053, 0.9018], ["O", 0.1319, 0.8486, 0.8117], ["O", 0.4592, 0.1505, 0.6677], ["Hf", 0.2712, 0.0814, 0.8917], ["O", 0.6052, 0.5972, 0.8473], ["Ta", 0.7747, 0.3044, 0.7352], ["O", 0.324, 0.968, 0.5591], ["O", 0.7155, 0.2178, 0.8832], ["O", 0.0907, 0.957, 0.7277], ["Hf", 0.119, 0.7751, 0.7468], ["O", 0.4401, 0.5301, 0.9146], ["Hf", 0.4953, 0.5251, 0.69], ["O", 0.0188, 0.8679, 0.8898], ["O", 0.1296, 0.0991, 0.8488], ["O", 0.5293, 0.476, 0.5286], ["O", 0.8786, 0.9847, 0.7853], ["O", 0.3221, 0.3629, 0.7518], ["Ta", 0.6262, 0.8559, 0.8526], ["O", 0.2101, 0.0155, 0.9458], ["Hf", 0.5634, 0.2856, 0.6377], ["O", 0.5624, 0.9667, 0.5234], ["O", 0.6263, 0.0391, 0.962], ["O", 0.3447, 0.7501, 0.6101], ["O", 0.9389, 0.7679, 0.7285], ["O", 0.143, 0.6198, 0.976], ["O", 0.2069, 0.2625, 0.9008], ["O", 0.2875, 0.4041, 0.5072], ["O", 0.9199, 0.1505, 0.8405], ["O", 0.4951, 0.8158, 0.8099], ["O", 0.1096, 0.388, 0.8196], ["O", 0.3417, 0.6114, 0.7019], ["O", 0.739, 0.7778, 0.8123], ["Ta", 0.3434, 0.7655, 0.6712], ["Hf", 0.7851, 0.8653, 0.7466], ["O", 0.8399, 0.3945, 0.98], ["O", 0.847, 0.928, 0.9701], ["O", 0.8744, 0.3663, 0.495], ["Ta", 0.6514, 0.6269, 0.7858], ["O", 0.8081, 0.1668, 0.7061], ["Hf", 0.6345, 0.8226, 0.6453], ["O", 0.277, 0.9451, 0.6594], ["O", 0.5874, 0.7255, 0.5782], ["O", 0.4197, 0.1098, 0.7566], ["O", 0.9174, 0.3741, 0.7535], ["O", 0.9852, 0.9203, 0.6409], ["O", 0.9532, 0.7153, 0.9471], ["O", 0.74, 0.9417, 0.6868], ["Hf", 0.9745, 0.5097, 0.5867], ["Ta", 0.3049, 0.8036, 0.8291], ["O", 0.5765, 0.4656, 0.6171], ["O", 0.7961, 0.5309, 0.5696], ["Ta", 0.3599, 0.2274, 0.7163], ["O", 0.3957, 0.8601, 0.9782], ["O", 0.1758, 0.5196, 0.5915], ["O", 0.4062, 0.8485, 0.4838], ["O", 0.1604, 0.7478, 0.682], ["Hf", 0.0433, 0.2664, 0.866], ["O", 0.591, 0.2872, 0.9534], ["Ta", 0.2169, 0.5378, 0.5337], ["O", 0.2155, 0.1643, 0.7014], ["Ta", 0.3135, 0.4047, 0.904], ["O", 0.0001, 0.1439, 0.6615], ["O", 0.793, 0.546, 0.7833], ["O", 0.6562, 0.3662, 0.6933], ["O", 0.5988, 0.6573, 0.9767], ["O", 0.1329, 0.195, 0.5121], ["O", 0.9637, 0.265, 0.9299], ["Hf", 0.0991, 0.6694, 0.9048], ["O", 0.5185, 0.9423, 0.6072], ["O", 0.7235, 0.7597, 0.9013], ["O", 0.1943, 0.1238, 0.6122], ["O", 0.1066, 0.5915, 0.7701], ["O", 0.7857, 0.7308, 0.6473], ["Ta", 0.6331, 0.5636, 0.5667], ["O", 0.3085, 0.8386, 0.7575], ["Hf", 0.9612, 0.7232, 0.6564], ["Ta", 0.1196, 0.029, 0.6733], ["O", 0.3245, 0.6382, 0.8126], ["O", 0.4992, 0.1761, 0.5823], ["O", 0.8129, 0.9529, 0.8685], ["O", 0.0504, 0.9618, 0.5306], ["O", 0.9796, 0.7248, 0.5869], ["O", 0.3446, 0.9641, 0.8483], ["O", 0.4806, 0.8766, 0.6938], ["O", 0.7032, 0.2435, 0.7874], ["Hf", 0.2564, 0.4811, 0.7941], ["O", 0.3421, 0.3864, 0.973], ["O", 0.4198, 0.3631, 0.6732], ["O", 0.3552, 0.399, 0.8439], ["O", 0.7047, 0.167, 0.5225], ["O", 0.9972, 0.6229, 0.8546], ["O", 0.6577, 0.7398, 0.7358], ["Hf", 0.0603, 0.1764, 0.5712], ["O", 0.2901, 0.6906, 0.5233], ["O", 0.5108, 0.7836, 0.8933], ["O", 0.0018, 0.3368, 0.5857], ["O", 0.6558, 0.639, 0.4965], ["O", 0.0554, 0.5393, 0.5148], ["O", 0.9704, 0.549, 0.6501], ["Hf", 0.7497, 0.0987, 0.8231], ["Ta", 0.5735, 0.6269, 0.9106], ["Hf", 0.4712, 0.9377, 0.7559], ["O", 0.6461, 0.9766, 0.7814], ["Hf", 0.0039, 0.9746, 0.8346], ["O", 0.9014, 0.3971, 0.8599], ["Ta", 0.8642, 0.8445, 0.9181], ["Hf", 0.9227, 0.8903, 0.5678], ["O", 0.7008, 0.1679, 0.6225], ["Ta", 0.5849, 0.146, 0.9179], ["Hf", 0.4283, 0.8315, 0.5541]]}, "structure_after_r2scan": {"lattice_angstrom": [[11.115, 0.0, 0.0], [0.0, 11.115, 0.0], [0.0, 0.0, 29.668]], "sites_fractional": [["Ga", 0.9781, 0.9665, 0.4684], ["Ga", 0.2429, 0.2769, 0.472], ["Ga", 0.9722, 0.4644, 0.4636], ["Ga", 0.2791, 0.7628, 0.4644], ["Ga", 0.4972, 0.978, 0.4663], ["Ga", 0.7664, 0.2587, 0.4762], ["Ga", 0.545, 0.5283, 0.4689], ["Ga", 0.748, 0.7567, 0.466], ["P", 0.1195, 0.3714, 0.4181], ["As", 0.3767, 0.1349, 0.4294], ["P", 0.1267, 0.8684, 0.4243], ["As", 0.3847, 0.6151, 0.4209], ["P", 0.6343, 0.3727, 0.4256], ["As", 0.8733, 0.1194, 0.4248], ["P", 0.6278, 0.8759, 0.4179], ["As", 0.8759, 0.6247, 0.4218], ["Ga", 0.0003, 0.2427, 0.3745], ["Ga", 0.2483, 0.0061, 0.378], ["Ga", 0.0063, 0.747, 0.3749], ["Ga", 0.2441, 0.4979, 0.3743], ["Ga", 0.506, 0.2521, 0.3776], ["Ga", 0.7474, 0.0032, 0.374], ["Ga", 0.5043, 0.7486, 0.3736], ["Ga", 0.746, 0.4994, 0.3753], ["P", 0.125, 0.125, 0.3278], ["As", 0.375, 0.375, 0.3278], ["P", 0.125, 0.625, 0.3278], ["As", 0.375, 0.875, 0.3278], ["P", 0.625, 0.125, 0.3278], ["As", 0.875, 0.375, 0.3278], ["P", 0.625, 0.625, 0.3278], ["As", 0.875, 0.875, 0.3278], ["Ga", 0.0044, 0.0, 0.281], ["Ga", 0.2456, 0.25, 0.281], ["Ga", 0.0044, 0.5, 0.281], ["Ga", 0.2456, 0.75, 0.281], ["Ga", 0.5044, 0.0, 0.281], ["Ga", 0.7456, 0.25, 0.281], ["Ga", 0.5044, 0.5, 0.281], ["Ga", 0.7456, 0.75, 0.281], ["P", 0.125, 0.375, 0.2342], ["As", 0.375, 0.125, 0.2342], ["P", 0.125, 0.875, 0.2342], ["As", 0.375, 0.625, 0.2342], ["P", 0.625, 0.375, 0.2342], ["As", 0.875, 0.125, 0.2342], ["P", 0.625, 0.875, 0.2342], ["As", 0.875, 0.625, 0.2342], ["Ga", 0.0044, 0.25, 0.1873], ["Ga", 0.2456, 0.0, 0.1873], ["Ga", 0.0044, 0.75, 0.1873], ["Ga", 0.2456, 0.5, 0.1873], ["Ga", 0.5044, 0.25, 0.1873], ["Ga", 0.7456, 0.0, 0.1873], ["Ga", 0.5044, 0.75, 0.1873], ["Ga", 0.7456, 0.5, 0.1873], ["P", 0.125, 0.125, 0.1405], ["As", 0.375, 0.375, 0.1405], ["P", 0.125, 0.625, 0.1405], ["As", 0.375, 0.875, 0.1405], ["P", 0.625, 0.125, 0.1405], ["As", 0.875, 0.375, 0.1405], ["P", 0.625, 0.625, 0.1405], ["As", 0.875, 0.875, 0.1405], ["Ga", 0.0052, 0.0013, 0.0906], ["Ga", 0.2467, 0.2437, 0.0897], ["Ga", 0.0008, 0.5001, 0.0918], ["Ga", 0.2417, 0.7532, 0.0931], ["Ga", 0.5017, 0.0075, 0.0921], ["Ga", 0.7419, 0.2541, 0.0923], ["Ga", 0.5004, 0.5047, 0.0962], ["Ga", 0.7493, 0.7481, 0.0949], ["P", 0.115, 0.3682, 0.0435], ["As", 0.382, 0.1292, 0.0376], ["P", 0.1331, 0.8798, 0.041], ["As", 0.3707, 0.6225, 0.0498], ["P", 0.6231, 0.3951, 0.048], ["As", 0.8703, 0.1296, 0.0437], ["P", 0.6275, 0.8726, 0.0517], ["As", 0.8729, 0.6301, 0.0434], ["Ga", 0.9652, 0.2789, 0.9945], ["Ga", 0.2919, 0.961, 0.991], ["Ga", 0.0319, 0.7259, 0.0009], ["Ga", 0.2433, 0.4975, 0.0039], ["Ga", 0.4901, 0.3022, 0.9986], ["Ga", 0.7394, 0.9933, 0.0034], ["Ga", 0.5001, 0.7547, 0.0075], ["Ga", 0.7315, 0.5199, 0.9951], ["O", 0.911, 0.0803, 0.5924], ["O", 0.4955, 0.6842, 0.6674], ["O", 0.518, 0.5419, 0.7588], ["Hf", 0.7906, 0.343, 0.9167], ["O", 0.5274, 0.011, 0.8746], ["O", 0.2397, 0.7543, 0.8835], ["O", 0.7317, 0.9463, 0.5957], ["Hf", 0.3515, 0.0666, 0.6166], ["O", 0.4245, 0.21, 0.904], ["Ta", 0.6248, 0.0802, 0.57], ["O", 0.8499, 0.8649, 0.4973], ["O", 0.7212, 0.5096, 0.9273], ["Hf", 0.9504, 0.4799, 0.8057], ["Hf", 0.8315, 0.076, 0.6558], ["O", 0.1991, 0.4873, 0.9059], ["O", 0.1305, 0.8218, 0.8049], ["O", 0.4549, 0.1603, 0.6683], ["Hf", 0.2967, 0.0855, 0.8799], ["O", 0.6138, 0.584, 0.8467], ["Ta", 0.7527, 0.3173, 0.7404], ["O", 0.3154, 0.9784, 0.5615], ["O", 0.7149, 0.1941, 0.8815], ["O", 0.0912, 0.9941, 0.7417], ["Hf", 0.1363, 0.7197, 0.7461], ["O", 0.4559, 0.5086, 0.9117], ["Hf", 0.4508, 0.5301, 0.6977], ["O", 0.9796, 0.9007, 0.8661], ["O", 0.1422, 0.0999, 0.8426], ["O", 0.5253, 0.4848, 0.528], ["O", 0.8604, 0.9753, 0.7803], ["O", 0.3311, 0.3878, 0.7456], ["Ta", 0.6118, 0.8573, 0.8525], ["O", 0.2504, 0.0094, 0.9334], ["Hf", 0.5616, 0.3006, 0.6384], ["O", 0.5555, 0.9711, 0.5258], ["O", 0.6182, 0.047, 0.9653], ["O", 0.3351, 0.7728, 0.6146], ["O", 0.9524, 0.7547, 0.7314], ["O", 0.1393, 0.6118, 0.9755], ["O", 0.2069, 0.2502, 0.8991], ["O", 0.2934, 0.4231, 0.4987], ["O", 0.9272, 0.1386, 0.8315], ["O", 0.4816, 0.7972, 0.8083], ["O", 0.0994, 0.3671, 0.8206], ["O", 0.3011, 0.6252, 0.7065], ["O", 0.7252, 0.7786, 0.8086], ["Ta", 0.3353, 0.7869, 0.6766], ["Hf", 0.7946, 0.8407, 0.7403], ["O", 0.8448, 0.3888, 0.9805], ["O", 0.8462, 0.9414, 0.9592], ["O", 0.8789, 0.3639, 0.4958], ["Ta", 0.6453, 0.6259, 0.7854], ["O", 0.7747, 0.1799, 0.7096], ["Hf", 0.6226, 0.8235, 0.6509], ["O", 0.2719, 0.962, 0.6664], ["O", 0.5815, 0.7276, 0.584], ["O", 0.4103, 0.1248, 0.7576], ["O", 0.9096, 0.3554, 0.7558], ["O", 0.9741, 0.9357, 0.659], ["O", 0.9773, 0.7426, 0.9388], ["O", 0.7282, 0.9488, 0.691], ["Hf", 0.9724, 0.492, 0.5821], ["Ta", 0.2972, 0.7924, 0.8264], ["O", 0.5895, 0.4654, 0.6121], ["O", 0.7998, 0.5437, 0.565], ["Ta", 0.3582, 0.237, 0.7143], ["O", 0.3991, 0.8477, 0.9767], ["O", 0.1738, 0.5019, 0.5883], ["O", 0.3998, 0.8552, 0.4864], ["O", 0.1457, 0.7663, 0.6806], ["Hf", 0.0392, 0.247, 0.8677], ["O", 0.6081, 0.2879, 0.9498], ["Ta", 0.2161, 0.5403, 0.5318], ["O", 0.2105, 0.1853, 0.7018], ["Ta", 0.3282, 0.3815, 0.9041], ["O", 0.9848, 0.1567, 0.6761], ["O", 0.7782, 0.5263, 0.7791], ["O", 0.6309, 0.3777, 0.6978], ["O", 0.602, 0.6478, 0.9757], ["O", 0.1611, 0.2163, 0.518], ["O", 0.9555, 0.2449, 0.9307], ["Hf", 0.1096, 0.6447, 0.9043], ["O", 0.508, 0.9514, 0.6107], ["O", 0.7257, 0.7554, 0.897], ["O", 0.1724, 0.1195, 0.6165], ["O", 0.0877, 0.5508, 0.7658], ["O", 0.7846, 0.7473, 0.6565], ["Ta", 0.6343, 0.5717, 0.5647], ["O", 0.3036, 0.8323, 0.7495], ["Hf", 0.9652, 0.7363, 0.6538], ["Ta", 0.1033, 0.0406, 0.6812], ["O", 0.2833, 0.6341, 0.8018], ["O", 0.4884, 0.184, 0.5837], ["O", 0.7507, 0.964, 0.8696], ["O", 0.0211, 0.0089, 0.5259], ["O", 0.9745, 0.7746, 0.5878], ["O", 0.3311, 0.9631, 0.8272], ["O", 0.4813, 0.8896, 0.6984], ["O", 0.6888, 0.2477, 0.7919], ["Hf", 0.242, 0.4603, 0.795], ["O", 0.3506, 0.3811, 0.9737], ["O", 0.4061, 0.3741, 0.6661], ["O", 0.3518, 0.3924, 0.8416], ["O", 0.7031, 0.1673, 0.5249], ["O", 0.0054, 0.6002, 0.8546], ["O", 0.658, 0.7281, 0.7318], ["Hf", 0.059, 0.1687, 0.5678], ["O", 0.2817, 0.6981, 0.5257], ["O", 0.5063, 0.7671, 0.8928], ["O", 0.9838, 0.3219, 0.5866], ["O", 0.6482, 0.6499, 0.496], ["O", 0.0523, 0.5413, 0.514], ["O", 0.973, 0.5635, 0.6413], ["Hf", 0.7547, 0.0929, 0.8183], ["Ta", 0.582, 0.6164, 0.9094], ["Hf", 0.4517, 0.9486, 0.7617], ["O", 0.6169, 0.9795, 0.7928], ["Hf", 0.0319, 0.9867, 0.8079], ["O", 0.8909, 0.3767, 0.8615], ["Ta", 0.8639, 0.8535, 0.9075], ["Hf", 0.8955, 0.914, 0.5626], ["O", 0.6939, 0.1748, 0.6238], ["Ta", 0.5819, 0.1365, 0.9154], ["Hf", 0.42, 0.8413, 0.5576]]}, "definitions": "The barrier for holes is the channel's valence edge less the insulator's, and that for electrons is the insulator's conduction edge less the channel's. By our own rule, the glass's valence edge passes over one filled level for every 20 anions, which in oxides usually puts it 0.2 to 0.7 eV under the highest, and with nitrogen can put it further. Its conduction edge passes over up to as many empty levels that are spread over fewer than ten atoms.", "run_times": ["r²SCAN and HSE06 on the channel's crystal in our DFT code (8 atoms): 49 s on 16 vCPUs (AMD EPYC).", "melt, quench and vibrations of the glass with PET-MAD, 6 runs (96 atoms): 2,324 to 2,488 s each on 4 vCPUs (AMD EPYC).", "r²SCAN relaxation of the glass in our DFT code, 6 runs (96 atoms): 133 to 468 s each on 16 vCPUs (AMD EPYC, Intel Xeon).", "levels of the glass in our DFT code, once with HSE06 and twice with dielectric-dependent PBE0, 6 runs (96 atoms): 323 to 641 s each on 16 vCPUs (AMD EPYC, Intel Xeon).", "melt and quench of the insulator on the channel with PET-MAD, 10 runs (212 atoms): 892 to 2,143 s each on 16 vCPUs (AMD EPYC).", "r²SCAN relaxation of the stack in our DFT code, 10 runs (212 atoms): 195 to 753 s each on 16 vCPUs (AMD EPYC, Intel Xeon)."]}